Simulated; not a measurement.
{"step": "CHNH2* → CNH2* + H*", "face": "TiSi(210)", "about": "Part of a network of reactions for the thermal atomic layer deposition of TiSi on itself. The slab was cut from the crystal at rev-vdW-DF2's lattice (a = 6.520, b = 3.632, c = 4.994 Å), and is 8.2 Å thick, with its lowest 56% of atoms held and Si outermost. In rev-vdW-DF2 it had the lowest surface energy of 38 endings of 9 low-index faces that aren't polar, each in its smallest cell, at chemical potentials midway between those of the film's equilibria with its two neighbouring solids. In rev-vdW-DF2's tests of this slab with Cl, CO and an adatom, a finer k-mesh than the energies' moved an energy of adsorption by up to 0.005 eV (0.3%), a wider cell (where the site was the same) by 0.006 eV (0.4%), and more held layers by 0.03 eV (1.6%), where the percentages are of those energies' mean size.", "method": "Plane-wave PAW DFT in our DFT code. rev-vdW-DF2 made the structures and vibrations, from starts that learned potentials proposed, and r²SCAN+rVV10, optB88-vdW and RPBE are single points on those structures. optB88-vdW is close kin to rev-vdW-DF2, so their agreement shows little, and RPBE has no dispersion, so it binds large fragments too weakly. A star marks what is adsorbed. Each fragment is alone in its cell on a clean face, where a film that grows is crowded and rough. Energies are electronic, with no zero-point energy unless they say so. The slab is Ti32Si32, with its lowest 36 atoms held, in a cell of 0.97 nm² by 25 Å, with a dipole correction. Its k-mesh is 2×2 shifted for structures and 3×3 shifted for energies, which are extrapolated from a Gaussian smearing of 0.2 eV. Each energy had a search for lower electronic states. rev-vdW-DF2's also tested for a magnet, and the other methods have spin only where it found one. Wavenumbers are with the slab held still, so by the reduced mass the stretch of a bond to one of its atoms is too low, by up to about half where that atom is much the lighter. Reactants and products are each at their lowest found, and apart, from runs that aren't among those timed here. Atoms count as bonded within 1.22 times the sum of their covalent radii plus 0.1 Å, and hollows of different stacking aren't told apart.", "search": "The learned potential PET-MAD began 18 scans and 40 guesses with the bonds half made, and refined the lowest, which it also tried at 24 other places. Another learned potential climbed from 32 copies of the lowest tops. DFT tried 3 of the lowest paths, and a lower one may exist. Moves between sites and conformers are taken to be faster than the step. One calculator jumped between all these structures, which is the likely cause of any warning on its trajectory's energy.", "known_errors": ["Against 15 barriers of small molecules on Ru, Rh, Ir and NiAl, derived from measurements (three are those of functionals that match molecular beams, one of them RPBE), the mean absolute error was 0.41 eV (46% of the mean size) in rev-vdW-DF2, 0.50 (55%) in r²SCAN+rVV10, 0.35 (39%) in optB88-vdW and 0.16 (18%) in RPBE. On average rev-vdW-DF2 put the 7 from the gas 0.56 eV (77%) too low, the 5 splittings on the surface 0.29 eV (31%) too low and the 3 recombinations 0.28 eV (22%) too high. In rev-vdW-DF2, 29 differences between them of over 0.2 eV (0.87 on average) were 58% off, and 86% had the right sign. So rev-vdW-DF2 missed our pass mark (0.2 eV and 25%, with differences under 50% off and 85% right in sign). RPBE met it. Trends between faces are barely tested. No measured case had a halogen, a precursor or a large ligand, or was on Mo or a silicide.", "A random 162 steps were searched again on PET-MAD alone, about three times as hard and from another seed. In rev-vdW-DF2 its top was over 0.1 eV lower (about 14% of a typical barrier) in 24, and that much higher in 11. Only 10 of the lower ones were converged saddles that lead to the products, and those were at most 0.5 eV lower.", "As a test of the program alone, VASP made r²SCAN+rVV10 single points on the same structures for 1099 steps of smaller fragments without spin. Its barriers differed from our DFT code's by a mean 0.004 eV (0.6% of their mean size), and by at most 0.03."], "outcome": "The top is a saddle that was converged on DFT's forces, with a negative curvature along its mode. DFT relaxations from its two sides gave the structures before and after it. Those could stop at 0.05 eV/Å, so either may be a shelf and no true minimum.", "top_above_the_reactants_eV": {"rev-vdW-DF2": 0.94, "r²SCAN+rVV10": 1.03, "optB88-vdW": 0.99, "RPBE": 1.01, "range": "0.09 eV, 9% of their mean size (0.09 eV without RPBE)"}, "reaction_energy_eV": {"rev-vdW-DF2": 0.39, "r²SCAN+rVV10": 0.42, "optB88-vdW": 0.4, "RPBE": 0.48, "range": "0.09 eV, 21% of their mean size (0.03 eV without RPBE)", "signs": "agree"}, "rates": {"about": "By transition-state theory, at kT/h over the highest in free energy of the top and the two sides, with no tunnelling, diffusion or count of equivalent paths. Where two fragments meet, a constant is per site, and is to be multiplied by both coverages. The adsorbate's atoms vibrate harmonically on a rigid slab, with imaginary modes and those under 50 cm⁻¹ raised to that, which understates the entropy of what is loosely bound.", "°C": [200, 300, 400], "forward": {"rev-vdW-DF2_zero_point_change_to_the_top_eV": -0.15, "rev-vdW-DF2_prefactor_over_the_top_at_300_°C_per_s": "9.5e+12", "log10_rate_constant_per_s": {"rev-vdW-DF2": [4.4, 6.0, 7.1], "r²SCAN+rVV10": [3.5, 5.2, 6.4], "optB88-vdW": [3.9, 5.6, 6.7], "RPBE": [3.8, 5.4, 6.6], "range": [0.9, 0.8, 0.7], "range_without_RPBE": [0.9, 0.8, 0.7]}}, "backward": {"rev-vdW-DF2_zero_point_change_to_the_top_eV": -0.04, "rev-vdW-DF2_prefactor_over_the_top_at_300_°C_per_s": "1.1e+13", "log10_rate_constant_per_s": {"rev-vdW-DF2": [7.6, 8.6, 9.3], "r²SCAN+rVV10": [6.9, 8.0, 8.8], "optB88-vdW": [7.2, 8.3, 9.0], "RPBE": [7.8, 8.8, 9.4], "range": [0.9, 0.8, 0.6], "range_without_RPBE": [0.7, 0.6, 0.5]}}}, "in_rev-vdW-DF2": {"apart": {"CHNH2*": "C to 1 Si and 2 Ti; N to 1 Ti", "CNH2*": "C to 1 Si and 2 Ti; N to 1 Ti", "H*": "H to 1 Si and 2 Ti"}, "along_the_path": {"before": {"eV_against_the_top_on_the_structures_mesh": -0.94, "parting_C1–H2_Å": 1.12, "bonded": "C to 1 Si and 2 Ti; N to 1 Ti"}, "top": {"eV_against_the_top_on_the_structures_mesh": 0.0, "parting_C1–H2_Å": 1.69, "bonded": "C to 1 Si and 2 Ti; H to 1 Ti; N to 1 Ti"}, "after": {"eV_against_the_top_on_the_structures_mesh": -0.53, "parting_C1–H2_Å": 2.65, "bonded": "C to 1 Si and 2 Ti; H to 2 Ti; N to 1 Ti"}}, "at_the_top": {"bonds_to_the_slab_Å": {"C1–Si(s)": [1.93], "C1–Ti(s)": [2.04, 2.19], "H2–Ti(s)": [1.77], "N3–Ti(s)": [2.22]}, "own_bonds_Å": {"C1–N3": 1.42, "N3–H4": 1.03, "N3–H5": 1.02}, "bader_charge_e": -1.34, "bader_charges_e": {"C1": -0.79, "H2": -0.21, "N3": -1.11, "H4": 0.39, "H5": 0.39}, "work_function_eV": {"clean": 4.59, "with_it": 3.93}, "d_band_centre_of_the_bonded_atoms_when_clean_eV": 1.05, "largest_move_of_a_slab_atom_Å": 0.22, "wavenumbers_cm-1": "963i 215 252 372 407 456 536 576 778 1114 1159 1559 1576 3322 3429", "structure_Å": "C1 0.00 0.00 0.78; H2 0.57 -1.59 0.83; N3 -1.09 -0.07 1.68; H4 -1.32 -1.01 2.03; H5 -1.14 0.63 2.42; Ti(s) 1.00 -0.91 -0.75; Ti(s) -1.82 0.36 -0.37; Si(s) 0.39 1.74 0.06"}}, "run_times": ["a search for a fragment's poses with the learned potential PET-MAD (69 atoms): 128 s on 16 vCPUs (AMD EPYC).", "a search for a step's saddles with the learned potential PET-MAD (69 atoms): 274 s on 16 vCPUs (AMD EPYC).", "rev-vdW-DF2 search for a saddle and its ends in our DFT code, with the learned potential PET-MAD choosing the steps (69 atoms): 736 s on 16 vCPUs (Intel Xeon).", "rev-vdW-DF2 relaxation of a slab in our DFT code (64 atoms): 52 s on 16 vCPUs (Intel Xeon).", "rev-vdW-DF2 single point on a slab in our DFT code, with a search for lower electronic states, 3 runs (64 to 69 atoms): 60 to 293 s each on 16 vCPUs (AMD EPYC, Intel Xeon).", "r²SCAN+rVV10 single point on a slab in our DFT code, with a search for lower electronic states, 2 runs (64 to 69 atoms): 218 to 346 s each on 16 vCPUs (Intel Xeon).", "optB88-vdW single point on a slab in our DFT code, with a search for lower electronic states, 2 runs (64 to 69 atoms): 43 to 72 s each on 16 vCPUs (AMD EPYC, Intel Xeon).", "RPBE single point on a slab in our DFT code, with a search for lower electronic states, 2 runs (64 to 69 atoms): 17 to 32 s each on 16 vCPUs (AMD EPYC, Intel Xeon).", "searches for saddles and their ends with a learned potential, and not DFT (69 atoms): 17 s on one shared H100.", "rev-vdW-DF2 force constants of an adsorbate by finite differences in our DFT code (69 atoms): 303 s on 16 vCPUs (AMD EPYC)."]}